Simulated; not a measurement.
{"formula": "Rb2Au2Pb", "space_group": "C2/c", "property": "Mössbauer parameters", "of": {"nucleus": "197Au"}, "method": {"name": "r²SCAN", "program": "dft", "known_error": "Those of linear gold(I) were 11 to 38% too small, and those of square-planar gold(III) up to 1.9 mm/s off, most of all where the measured one is near zero."}, "notes": ["Spin–orbit coupling is left out, which can move the gradients at and beside Au and Pb. In our tests it moved some heavy elements' by next to nothing, and Bi's in Bi₂Se₃ by over half.", "The line was fitted to shifts from −1.47 to +2.45 mm/s, so one outside that range may be further off."], "structure": {"cell": {"a": 11.501, "b": 7.083, "c": 8.321, "beta": 100.62}, "sites": [["Rb", "8f", 0.1452, 0.1275, 0.1303], ["Au", "8f", 0.1426, 0.3495, 0.4964], ["Pb", "4e", 0, 0.5843, 0.25]], "relaxed_in": "r²SCAN", "starting_structure": "a calculated one from the Alexandria database"}, "values": {"sites": {"Au": {"isomer_shift_mm_per_s": null, "quadrupole_splitting_mm_per_s": 2.81, "Vzz_1e21_V_per_m2": 25.3, "asymmetry": 0.53, "Vzz_axis": "at 90° to its shortest bond (to Au)"}}}, "ground_state": {"method": "r²SCAN", "program": "dft", "energy_above_hull_meV_per_atom": 43, "magnetic_order": "none"}, "notes_on_the_results": {"notes": ["The parameters are for atoms at rest. Velocities are for the γ ray of 77.3 keV. The splitting has the sign of eQVzz, for the ground level's tabulated quadrupole moment Q of +547 mb (Stone, IAEA, INDC(NDS)-0833, 2021).", "At Au the isomer shift comes out as +5.23 mm/s.", "By Löwdin's projections in the DFT code, Au's d orbitals hold 9.82 electrons, and dxy + dx²−y² − (dxz + dyz)/2 − dz² is −0.06, with z along the axis of Vzz. These counts move charge from anions to cations, so they compare only between sites with like neighbours, and to about 0.03 electron. A positive imbalance makes Vzz more positive, but uneven p orbitals, which aren't counted, often outweigh it.", "The isomer shift is against a source in Pt, from the density at the nucleus by a straight line that is fitted to the measured shifts of 12 sites. It misses those by nearly a fifth of their range, so the shift isn't given as a value."]}, "run_times": {"this_property": ["r²SCAN single point with electric field gradients (10 atoms, 1,323 k-points): 77 s on 16 vCPUs (Intel Xeon).", "r²SCAN single point with electric field gradients on a coarser k-mesh as a check (10 atoms, 594 k-points): 2.2 min on 4 vCPUs (Intel Xeon).", "r²SCAN single point (10 atoms, 288 k-points): 21 s on 16 vCPUs (Intel Xeon).", "Together these used 35 vCPU-minutes."]}}